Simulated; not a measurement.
{"formula": "Cu4In3AlSe8", "space_group": "P1", "property": "spin–orbit splittings at the band edges", "method": {"name": "r²SCAN with spin–orbit coupling", "program": "dft", "known_error": "In our tests on 11 semiconductors with no atom heavier than tellurium, r²SCAN's split-off energies were typically 5% under the measured ones (in Carrier and Wei, arXiv:cond-mat/0403409), while its gaps are usually too narrow, and its spin splittings have had only one test against measurement (Sakano et al., arXiv:1205.3005)."}, "notes": ["The bands, and so the gap, were made self-consistent with spin–orbit coupling, with no atom moved.", "The remaining notes are on the crystal's structure and ground state.", "r²SCAN puts Cu's and Ag's filled d levels too high, so such a compound's gap is typically 0.6 to 1.1 eV too narrow, and can close."], "caution": "Some of these results are doubtful; see the notes after them.", "values": {"r²SCAN_gap_without_the_coupling_eV": 0.32, "r²SCAN_gap_with_the_coupling_eV": 0.29, "valence_top_at": "Γ", "conduction_bottom_at": "Γ", "valence_split_off_energy_eV": 0.12, "valence_spin_splitting_meV": 0, "valence_spin_splitting_coefficient_α_eV_Å": 0.08, "conduction_spin_splitting_meV": 0, "conduction_spin_splitting_coefficient_α_eV_Å": 0.11}, "measured": ["Measured on CuIn0.75Al0.25Se2 (alloy, I-42d): band gap 1.2 eV (film, optical transmission).", "Measured on CuIn0.75Al0.25Se2 (alloy, I-42d): band gap 1.25 eV (film, long-wavelength edge of solar-cell quantum efficiency)."], "structure": {"cell": {"a": 5.749, "b": 7.049, "c": 10.761, "alpha": 90.12, "beta": 74.51, "gamma": 65.94}, "sites": [["Cu", "1a", 0, 0, 0], ["Cu", "1a", 0.1216, 0.1317, 0.6359], ["Cu", "1a", 0.4911, 0.5154, 0.5113], ["Cu", "1a", 0.6203, 0.6337, 0.1257], ["In", "1a", 0.2436, 0.2579, 0.2559], ["In", "1a", 0.3764, 0.3822, 0.8757], ["In", "1a", 0.8658, 0.8826, 0.3855], ["Al", "1a", 0.7485, 0.7571, 0.7556], ["Se", "1a", 0.0646, 0.8212, 0.5824], ["Se", "1a", 0.192, 0.929, 0.1792], ["Se", "1a", 0.3131, 0.0494, 0.815], ["Se", "1a", 0.4141, 0.2142, 0.461], ["Se", "1a", 0.5906, 0.3169, 0.0656], ["Se", "1a", 0.7085, 0.4501, 0.6821], ["Se", "1a", 0.7719, 0.5723, 0.317], ["Se", "1a", 0.912, 0.7076, 0.9435]], "relaxed_in": "r²SCAN", "starting_structure": "a calculated one from the Materials Project"}, "ground_state": {"method": "r²SCAN", "program": "dft", "energy_above_hull_meV_per_atom": 3, "magnetic_order": "none"}, "notes_on_the_results": {"notes": ["r²SCAN's gap with the coupling, 0.29 eV, is well under HSE06's with spin–orbit coupling, 1.05, which can make the spin splittings many times too large.", "Without the coupling, the valence edge at Γ has three levels within 51 meV. With it, the second pair of levels there lies 35 meV lower than the first, and the third 142 meV lower. That fits one threefold level which the crystal field has split, with a split-off energy of 118 meV, though the levels' orbitals weren't examined.", "Without the coupling, the conduction edge isn't a threefold level that lies clear of the other bands, so it gets no split-off energy.", "Spins at the valence edge: the band's two branches lie within 1 meV of each other. Near Γ they part by 2αk, with a linear coefficient α of 0.08 eV Å roughly along [3 −3 −1], 0.05 roughly along [3 1 0], and next to nothing at right angles to both. The spins mix Rashba's pattern with Dresselhaus's. Their component along any one axis makes up at most 72% of their squared length, with each direction of k weighted by its splitting squared. Rashba's pattern makes up 25% of the spins' squared length, with the same weights.", "Spins at the conduction edge: the band's two branches lie within 1 meV of each other. Near Γ they part by 2αk, with a linear coefficient α of 0.11 eV Å roughly across [0 3 −2] and next to nothing along it. The spins turn the opposite way to k as k goes round the point, in Dresselhaus's pattern. Their component along any one axis makes up at most 54% of their squared length, with each direction of k weighted by its splitting squared. Rashba's pattern makes up 2% of the spins' squared length, with the same weights."]}, "run_times": {"this_property": ["r²SCAN+SOC single point with band energies (16 atoms, 40 k-points, with a search for the band edges over many further k-points): 2.3 min on 16 vCPUs (AMD EPYC)."]}}